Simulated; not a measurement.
{"formula": "Y8As3PTe4", "space_group": "R-3m", "property": "orbital make-up of the electronic states", "method": {"name": "r²SCAN+rVV10, with Löwdin's projections of the states", "program": "our DFT code", "known_error": "In our tests on 61 crystals, our DFT code and VASP agreed within 0.05 eV on a centre and 1 point on a share nine times in ten, but another choice of orbitals often changes a share by 10 to 60% of itself, and typically moves a centre by 0.1 eV, or by 0.3 for an early metal's d and 0.7 for a metal's p."}, "notes": ["Our DFT code projects the states on free atoms' orbitals, made orthogonal by Löwdin's method, and our own script averages over energy, so counts and shares are approximate.", "A shell's centre is the mean energy of the middle 80% of its filled states, over all its element's atoms, and its marks are the means around their 10% and 90% points. Its count includes its share of the bonds, so a formally empty shell has one too.", "Energies are from the Fermi level, and states are counted down to −17 eV. A shell may have gaps between its marks, so its centre is a mean and needn't be a level. Weight in a distant band can pull a mark far out, and the centre too.", "Densities of states are of both spins, and are converged to about 5%, except beside narrow peaks and in dips. Those at the Fermi level are averaged over about 0.1 eV, so beside a steep edge they take in its tail.", "The rest of the states lies in shells that aren't named, such as most elements' outer s, or in no orbital, as between the atoms. Most metals' empty p shells aren't projected on, so their neighbours' counts and shares take in part of that weight.", "The d shell of Y is wide enough to take in part of the neighbours' states, so its weight in the filled states and at the Fermi level can be too high.", "These states are calculated without spin–orbit coupling, which would split Te 5p."], "values": {"filled_shells": {"Y 4d": {"electrons_per_atom": 2.1, "centre_eV": null, "lower_mark_eV": null, "upper_mark_eV": -0.4}, "As 4s": {"electrons_per_atom": 1.5, "centre_eV": -11.41, "lower_mark_eV": -11.6, "upper_mark_eV": -11.1}, "As 4p": {"electrons_per_atom": 3.9, "centre_eV": -3.31, "lower_mark_eV": -4.7, "upper_mark_eV": -2.5}, "P 3p": {"electrons_per_atom": 4.0, "centre_eV": -3.44, "lower_mark_eV": -4.7, "upper_mark_eV": -2.7}, "Te 5s": {"electrons_per_atom": 1.6, "centre_eV": -12.45, "lower_mark_eV": -12.9, "upper_mark_eV": -11.9}, "Te 5p": {"electrons_per_atom": 4.6, "centre_eV": -4.07, "lower_mark_eV": -5.3, "upper_mark_eV": -2.7}}, "states_at_the_fermi_level_per_eV_per_atom": 0.4, "mean_states_per_eV_per_atom_in_ranges_from_the_fermi_level": {"−1.5 to 0 eV": 0.17, "−0.3 to 0 eV": 0.37, "0 to 0.3 eV": 0.34, "0 to 1.5 eV": 0.49}, "shares_at_the_fermi_level_percent": {"Y 4d": 84, "Te 5p": 6, "As 4p": 3, "P 3p": 1, "the rest": 5}, "states_at_the_fermi_level_per_eV_per_atom_of_its_element": {"Y 4d": 0.67, "As 4s": 0.004, "As 4p": 0.073, "P 3p": 0.062, "Te 5s": 0.005, "Te 5p": 0.091}}, "structure": {"cell": {"a": 8.335, "c": 21.073}, "sites": [["Y", "6c", 0, 0, 0.2395], ["Y", "18h", 0.1639, 0.8361, 0.5718], ["As", "9d", 0.5, 0, 0.5], ["P", "3b", 0, 0, 0.5], ["Te", "3a", 0, 0, 0], ["Te", "9e", 0.5, 0, 0]], "relaxed_in": "r²SCAN+rVV10", "starting_structure": "a calculated one from the Alexandria database"}, "ground_state": {"method": "r²SCAN+rVV10", "program": "our DFT code", "energy_above_hull_meV_per_atom": 14, "magnetic_order": "none"}, "notes_on_the_results": {"notes": ["Part of Y 4d lies far down, among the s bands, which pull its lower mark down to −9.3 eV, and can pull its centre too, which comes out at −3.45 eV, so neither is given as a value.", "Within 1.5 eV of the Fermi level the density of states, per eV and atom and averaged over about 0.1 eV, is highest (0.73) at the upper end of that range. Within 1.5 eV of the Fermi level it is lowest (0.005) at −1.40 eV."]}, "run_times": {"this_property": ["Our DFT code, r²SCAN+rVV10 single point with density of states (16 atoms, 5×5×5 k-mesh, 10×10×10 k-mesh for the density of states): 55 s on 16 vCPUs (AMD EPYC)."]}}